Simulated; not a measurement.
{"formula": "BaCd2Ge2", "space_group": "I4/mmm", "property": "Seebeck coefficient against doping and temperature", "of": {"carriers": "electrons"}, "method": {"name": "Boltzmann equation at a constant relaxation time, on r²SCAN's bands with spin–orbit coupling", "program": "The DFT code and BoltzTraP2 26.3.1", "known_error": "In our tests on six undoped semimetals at 300 K, it had the wrong sign in four, and missed the measured coefficients by 9 to 177 μV/K. In later tests with the DFT code on ScAs and WSi₂, whose bands overlap by over 1 eV, it had the right signs, and missed their small coefficients by up to 7 μV/K. Our only test on a doped crystal whose bands overlap by over 0.1 eV in r²SCAN was Cu₃SbSe₄, which is really a semiconductor, and there it missed measured coefficients by up to 340 μV/K."}, "notes": ["Each mass is that of one parabolic band with as many electrons and the same conductivity or Seebeck coefficient. Those are of the electrons alone, and count the undoped crystal's own among them.", "The values without an axis are for grains of all orientations side by side.", "While one sign of carrier conducts, the coefficient depends on how the relaxation time changes with energy, and not on its length. The second set of values has scattering in proportion to the density of states, which in doped crystals missed measurements by more, nearly always falling short, and sometimes had the wrong sign. Among undoped semimetals it had the measured sign in CoSi, NbP, NbAs, TaAs and ScAs, but on r²SCAN's bands not in Fe₂VAl.", "Doping only moves the Fermi level in the static crystal's bands, which is crude at 10²¹ per cm³. Phonon drag and polarons are left out, and whether the crystal can be so doped or so heated isn't calculated."], "caution": "Some of these results are doubtful; see the notes after them.", "structure": {"cell": {"a": 4.741, "c": 11.179}, "sites": [["Ba", "2a", 0, 0, 0], ["Cd", "4d", 0, 0.5, 0.25], ["Ge", "4e", 0, 0, 0.386]], "relaxed_in": "r²SCAN", "starting_structure": "a measured one from the Crystallography Open Database"}, "values": {"net_doping_per_cm3": [1e+18, 1e+19, 1e+20, 1e+21], "seebeck_coefficient_microvolt_per_K": {"300 K": [2, 2, -1, -16], "600 K": [-2, -2, -4, -26], "900 K": [-8, -8, -10, -29]}, "seebeck_coefficient_with_scattering_by_density_of_states_microvolt_per_K": {"300 K": [14, 14, 14, 20], "600 K": [24, 24, 25, 28], "900 K": [26, 26, 27, 28]}, "seebeck_coefficient_by_axis_microvolt_per_K": {"a": {"300 K": [4, 4, 2, -8], "600 K": [5, 5, 4, -9], "900 K": [5, 5, 4, -6]}, "c": {"300 K": [-6, -6, -9, -33], "600 K": [-21, -21, -26, -61], "900 K": [-39, -39, -44, -76]}}, "conductivity_over_relaxation_time_1e18_per_ohm_m_s": {"300 K": [200, 200, 200, 220], "600 K": [210, 210, 210, 230], "900 K": [220, 220, 220, 240]}, "conductivity_over_relaxation_time_by_axis_1e18_per_ohm_m_s": {"a": {"300 K": [220, 220, 220, 230], "600 K": [230, 230, 230, 230], "900 K": [240, 240, 240, 240]}, "c": {"300 K": [150, 150, 150, 200], "600 K": [170, 170, 170, 220], "900 K": [190, 190, 190, 240]}}, "undoped_seebeck_coefficient_microvolt_per_K": {"300 K": 2, "600 K": -2, "900 K": -7}, "undoped_seebeck_coefficient_with_scattering_by_density_of_states_microvolt_per_K": {"300 K": 14, "600 K": 24, "900 K": 26}, "undoped_seebeck_coefficient_by_axis_microvolt_per_K": {"a": {"300 K": 4, "600 K": 6, "900 K": 5}, "c": {"300 K": -6, "600 K": -21, "900 K": -39}}, "undoped_conductivity_over_relaxation_time_1e18_per_ohm_m_s": {"300 K": 200, "600 K": 210, "900 K": 220}, "undoped_conductivity_over_relaxation_time_by_axis_1e18_per_ohm_m_s": {"a": {"300 K": 220, "600 K": 230, "900 K": 240}, "c": {"300 K": 150, "600 K": 170, "900 K": 190}}, "undoped_carriers_of_each_sign_per_cm3": {"300 K": 6.3e+20, "600 K": 6.9e+20, "900 K": 8e+20}, "fermi_level_above_the_conduction_band_bottom_eV": {"300 K": [0.47, 0.47, 0.48, 0.58], "600 K": [0.46, 0.46, 0.47, 0.57], "900 K": [0.45, 0.45, 0.46, 0.55]}, "conductivity_mass_in_electron_masses": {"300 K": [0.22, 0.22, 0.22, 0.24], "600 K": [0.22, 0.22, 0.23, 0.25], "900 K": [0.24, 0.24, 0.24, 0.27]}, "seebeck_mass_in_electron_masses": {"300 K": [0.98, 0.99, 1.1, 1.6], "600 K": [1.1, 1.1, 1.1, 1.6], "900 K": [1.2, 1.2, 1.2, 1.5]}, "highest_power_factor_over_relaxation_time_1e10_W_per_m_K2_s": {"300 K": 5.7, "600 K": 15, "900 K": 21}, "doping_at_that_power_factor_per_cm3": {"300 K": 1e+21, "600 K": 1e+21, "900 K": 1e+21}, "seebeck_coefficient_at_that_power_factor_microvolt_per_K": {"300 K": -16, "600 K": -26, "900 K": -29}, "overlap_of_these_bands_eV": 0.93}, "ground_state": {"method": "r²SCAN", "program": "dft", "energy_above_hull_meV_per_atom": 0, "magnetic_order": "none"}, "notes_on_the_results": {"notes": ["The undoped crystal's own electrons and holes change the coefficient by 10 μV/K or more up to 10²¹ per cm³ at 300 K, up to 10²¹ at 600 K and up to 10²¹ at 900 K, and the second set's often at heavier doping and lower temperature too. Those values, of which some even have their sign reversed, hang on the overlap, and on giving electrons and holes the same relaxation time. r²SCAN can close a real gap.", "The bands have an overlap of 0.93 eV, against an overlap of 0.85 eV without spin–orbit coupling. A narrow gap or an overlap can change much with the method, and these results with it.", "Within 0.3 eV of their bottom, the conduction bands have minima at a point near k = (0, 0, 0.19) (2 valleys). Here k is in the reciprocal axes of the conventional cell. Valleys with a barrier of under 15 meV between them count as one.", "BoltzTraP2 interpolated the bands from 731 k-points that symmetry leaves distinct, and misses further points in and around the overlap by about 11 meV.", "If the real crystal has a gap, even HSE06 may leave it too narrow or closed, since the structure was relaxed without one, which can move the bonds that set it.", "The undoped values hang on the overlap, and the coefficient above all on the assumption that electrons and holes have the same relaxation time. At 600 and 900 K the two sets disagree even in its sign, so the bands alone don't settle it.", "The highest power factor is sought among the dopings of 10¹⁷ to 10²¹ per cm³ that give the coefficient the carriers' own sign, and leave the Fermi level within 0.5 eV of the overlap. At 300, 600 and 900 K it is still rising at one of those limits. At 300, 600 and 900 K its coefficient is under 100 μV/K in size, so the carriers' own conduction of heat would leave a poor thermoelectric."]}, "run_times": {"this_property": ["r²SCAN+SOC single point with band energies, 4 runs (5 atoms, 400 k-points): from 11 s (bands at 38 k-points) to 34 s (bands at 256 k-points) on 16 vCPUs (Intel Xeon), summing to 1.7 min.", "BoltzTraP2, band interpolation and Boltzmann transport (5 atoms, 6 bands, 731 irreducible k-points): 20 s on 4 vCPUs (AMD EPYC).", "BoltzTraP2, band interpolation and search for valleys (5 atoms, 6 bands, 731 irreducible k-points): 18 s on 4 vCPUs (AMD EPYC).", "Together these used 29 vCPU-minutes."]}}